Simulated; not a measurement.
{"formula": "Ti3O5", "space_group": "C2/m", "property": "phonon spectrum", "method": {"name": "harmonic phonons by finite displacements in r²SCAN+U", "program": "The DFT code for the forces and phonopy 4.13 for the interpolation, with our own scripts for the force constants and sums", "known_error": "In our tests of r²SCAN on magnetic insulators, mostly with a U, the highest optical frequency at Γ, without any longitudinal shift, was typically 1% from the measured one and at worst 35% (17 crystals), and the entropy, which lacks the spins' part, up to 22% too low (4)."}, "notes": ["The force constants are from frozen waves at 6 distinct wavevectors, on a superlattice that is at least 7 Å across.", "The LO–TO splitting is from Born charges and ε∞ found by perturbation theory with PBEsol+U, on the crystal as relaxed in PBEsol+U, with a U of 4 eV on Ti, so the longitudinal modes and the highest frequency are less sure than the rest.", "The optical frequencies at Γ are without the shift of the longitudinal modes.", "The sums over the modes are given whether or not the crystal survives to each temperature, and leave out anharmonicity, thermal expansion and the spins' part.", "An instability between the calculated wavevectors could be missed, as could a weak one to a uniform strain.", "The Debye temperature is that of a Debye spectrum with the same mean frequency, and can lie far from the usual one, which rests on the sound waves.", "The dispersion's lines are in the reciprocal axes of the conventional cell, and run from Γ up to the wave that doubles the primitive cell. A point with * is interpolated, which is least sure for the lowest branches, and can make a real mode imaginary. At ζ = 0 the longitudinal modes have their shift for that direction. On a superlattice under 10 Å across, a low mode with * can be off by half or more, as one was in our test of HfVGe. Here the interpolation may well make the lowest modes too soft.", "Wavevectors q are in the reciprocal axes of the conventional cell.", "The remaining notes are on the crystal's structure and ground state.", "r²SCAN+U can choose the wrong magnetic order, or give one to a crystal that really has none.", "A U can give moments to a compound with one d electron that really has none, as it does the metal SrVO₃, and VO₂, whose ions really pair."], "caution": "Some of these results are doubtful; see the notes after them.", "values": {"has_imaginary_modes": false, "highest_frequency_cm-1": 815, "optical_frequencies_at_gamma_cm-1": [114, 138, 146, 155, 156, 160, 178, 202, 204, 213, 213, 220, 238, 244, 257, 282, 289, 295, 297, 315, 349, 357, 374, 392, 406, 414, 421, 429, 434, 448, 461, 476, 478, 481, 506, 519, 534, 537, 568, 602, 606, 629, 682, 700, 752], "highest_longitudinal_frequency_at_gamma_cm-1": 815, "frequencies_at_zone_boundary_cm-1": {"q = (0, 0, 1/2)": [67, 73, 75, 75, 129, 133, 152, 155, 158, 182, 202, 203, 213, 220, 226, 228, 232, 277, 281, 288, 298, 310, 327, 348, 368, 370, 407, 411, 415, 430, 431, 436, 464, 467, 477, 485, 503, 522, 529, 532, 574, 575, 600, 605, 630, 681, 748, 751], "q = (1, 0, 0)": [72, 120, 127, 145, 150, 153, 156, 157, 160, 165, 175, 180, 216, 220, 235, 247, 252, 265, 280, 285, 296, 314, 327, 330, 342, 356, 379, 395, 408, 417, 431, 435, 449, 457, 476, 478, 492, 514, 519, 542, 572, 573, 598, 609, 683, 688, 701, 735], "q = (1, 0, 1/2)": [94, 113, 122, 131, 134, 151, 155, 158, 170, 173, 198, 201, 203, 209, 230, 248, 248, 260, 280, 290, 302, 316, 317, 341, 347, 353, 358, 392, 406, 420, 434, 445, 447, 458, 477, 494, 499, 506, 524, 535, 562, 581, 592, 607, 682, 683, 710, 733], "q = (1/2, 1/2, 0)": [119, 135, 155, 165, 168, 173, 186, 194, 199, 215, 216, 228, 251, 263, 268, 302, 316, 316, 318, 332, 339, 341, 352, 360, 368, 379, 392, 398, 407, 412, 421, 426, 427, 441, 464, 495, 502, 514, 558, 563, 607, 655, 670, 692, 696, 699, 712, 757], "q = (1/2, 1/2, 1/2)": [133, 137, 151, 152, 168, 177, 186, 197, 211, 212, 219, 220, 257, 260, 270, 300, 311, 313, 314, 333, 339, 340, 342, 358, 366, 383, 393, 396, 418, 418, 426, 429, 443, 448, 453, 476, 504, 517, 558, 563, 606, 652, 673, 691, 694, 699, 718, 756]}, "dispersion_cm-1": {"(ζ, 0, 0)": {"ζ = 0": [0, 0, 0, 114, 138, 146, 155, 156, 160, 178, 202, 204, 213, 213, 220, 238, 244, 257, 282, 295, 297, 315, 325, 357, 367, 378, 392, 408, 414, 429, 434, 442, 461, 476, 478, 481, 486, 506, 534, 537, 545, 568, 606, 612, 669, 682, 752, 784], "ζ = 1/2*": [41, 75, 123, 131, 144, 145, 155, 156, 161, 163, 187, 189, 211, 212, 228, 237, 251, 262, 274, 282, 301, 319, 324, 345, 357, 375, 386, 391, 416, 430, 433, 435, 442, 470, 474, 482, 486, 512, 522, 541, 568, 571, 597, 610, 673, 687, 742, 753], "ζ = 1": [72, 120, 127, 145, 150, 153, 156, 157, 160, 165, 175, 180, 216, 220, 235, 247, 252, 265, 280, 285, 296, 314, 327, 330, 342, 356, 379, 395, 408, 417, 431, 435, 449, 457, 476, 478, 492, 514, 519, 542, 572, 573, 598, 609, 683, 688, 701, 735]}, "(0, ζ, 0)": {"ζ = 0": [0, 0, 0, 116, 138, 146, 155, 160, 175, 178, 202, 212, 213, 213, 220, 238, 244, 257, 288, 289, 295, 297, 315, 349, 357, 374, 392, 406, 414, 421, 429, 448, 461, 474, 476, 478, 506, 519, 533, 534, 568, 602, 606, 629, 682, 700, 752, 765], "ζ = 1/2*": [126, 142, 145, 157, 168, 177, 191, 194, 194, 211, 217, 225, 255, 256, 270, 301, 309, 316, 317, 334, 338, 351, 355, 370, 372, 387, 389, 394, 398, 411, 416, 426, 427, 440, 463, 499, 506, 512, 564, 565, 605, 657, 669, 692, 695, 696, 709, 758], "ζ = 1": [72, 120, 127, 145, 150, 153, 156, 157, 160, 165, 175, 180, 216, 220, 235, 247, 252, 265, 280, 285, 296, 314, 327, 330, 342, 356, 379, 395, 408, 417, 431, 435, 449, 457, 476, 478, 492, 514, 519, 542, 572, 573, 598, 609, 683, 688, 701, 735]}, "(0, 0, ζ)": {"ζ = 0": [0, 0, 0, 114, 139, 146, 155, 156, 160, 178, 202, 204, 213, 216, 220, 238, 249, 257, 282, 291, 297, 315, 339, 352, 357, 375, 392, 414, 421, 429, 434, 435, 461, 476, 478, 481, 506, 519, 534, 537, 568, 573, 606, 614, 641, 682, 752, 762], "ζ = 1/4*": [36, 38, 67, 99, 112, 152, 154, 157, 180, 180, 188, 204, 210, 213, 220, 238, 246, 266, 281, 288, 298, 313, 333, 349, 362, 373, 398, 413, 420, 429, 433, 435, 464, 468, 476, 493, 494, 528, 530, 531, 571, 573, 605, 612, 632, 683, 751, 755], "ζ = 1/2": [67, 73, 75, 75, 129, 133, 152, 155, 158, 182, 202, 203, 213, 220, 226, 228, 232, 277, 281, 288, 298, 310, 327, 348, 368, 370, 407, 411, 415, 430, 431, 436, 464, 467, 477, 485, 503, 522, 529, 532, 574, 575, 600, 605, 630, 681, 748, 751]}}, "density_of_states": {"bin_width_cm-1": 50, "percent_of_modes": [0, 1, 6, 12, 9, 9, 11, 10, 10, 6, 6, 5, 3, 6, 3, 1, 0]}, "mean_frequency_cm-1": 374, "mean_frequency_by_element_cm-1": {"Ti": 292, "O": 424}, "debye_temperature_of_the_mean_frequency_K": 718, "widest_gap_cm-1": 0, "zero_point_energy_meV_per_atom": 69.6, "vibrational_free_energy_meV_per_atom": {"50 K": 70, "100 K": 69, "200 K": 62, "298 K": 48, "600 K": -30, "1000 K": -189}, "vibrational_entropy_J_per_K_mol_atoms": {"50 K": 0.6, "100 K": 3.1, "200 K": 10.3, "298 K": 16.9, "600 K": 31.8, "1000 K": 43.9}, "isochoric_heat_capacity_J_per_K_mol_atoms": {"50 K": 1.6, "100 K": 6.4, "200 K": 14.5, "298 K": 18.8, "600 K": 23.1, "1000 K": 24.2}, "isochoric_specific_heat_at_298_K_J_per_g_K": 0.672, "mean_on_site_force_constant_N_per_m": {"Ti": 296, "O": 199}, "rms_displacement_along_one_axis_at_298_K_Å": null, "rms_displacement_along_one_axis_at_0_K_Å": null, "rms_displacement_by_axis_at_298_K_Å": null}, "measured": ["Measured: heat capacity 154.8 J/(mol K) (298 K).", "Measured: heat capacity 19.35 J/(K·mol of atoms) (298 K).", "Measured: standard entropy 129.3 J/(mol K) (298.15 K, evaluated compilation).", "Measured: standard entropy 129.4 J/(mol K) (298 K).", "Measured: standard entropy 129.3 J/(mol K) (298 K)."], "structure": {"cell": {"a": 9.891, "b": 3.791, "c": 10.111, "beta": 89.72}, "sites": [["Ti", "4i", 0.1353, 0, 0.0578], ["Ti", "4i", 0.1344, 0, 0.4335], ["Ti", "4i", 0.1936, 0, 0.7548], ["O", "4i", 0.0521, 0, 0.8758], ["O", "4i", 0.0449, 0, 0.6127], ["O", "4i", 0.2256, 0, 0.2614], ["O", "4i", 0.3106, 0, 0.5638], ["O", "4i", 0.3169, 0, 0.9279]], "relaxed_in": "r²SCAN+U (U = 1.4 eV on Ti)", "starting_structure": "a calculated one from the Materials Project"}, "ground_state": {"method": "r²SCAN+U", "program": "dft", "energy_above_hull_meV_per_atom": 7, "magnetic_order": "antiferromagnetic"}, "notes_on_the_results": {"notes": ["No mode is imaginary at the wavevectors that were calculated. Between them the interpolation dips to 19i cm⁻¹ in a few modes, which is probably its own error.", "The zone's boundary is listed only where a wave doubles the cell. The softest mode there has 65% of its kinetic energy on Ti and 35% on O, and moves the atoms mostly along b.", "The spectrum has no gap wider than 6 cm⁻¹.", "The displacements are unsettled and may be far off, and the sums at 50 to 200 K are less sure than the rest, since they rest on the longest waves, which the interpolation makes too soft.", "The forces are those of its calculated antiferromagnetic order at 0 K.", "The remaining notes are on the crystal's structure and ground state.", "The crystal lies 7 meV per atom above another structure of this formula, one from our own calculations in space group Cmc2_1."]}, "run_times": {"this_property": ["r²SCAN+U single point, 129 runs (spin-polarised): from 40 s (32 atoms, 160 k-points) to 4.7 min (64 atoms, 80 k-points) on 16 vCPUs (AMD EPYC), summing to 6.3 h.", "PBEsol+U single point, 2 runs (32 atoms, 24 k-points, spin-polarised): 18 to 25 s each on 4 vCPUs (AMD EPYC).", "PBEsol+U single point (32 atoms, 96 k-points, spin-polarised): 27 s on 16 vCPUs (AMD EPYC).", "PBEsol+U search for the lowest filling of the orbitals (32 atoms, 6 k-points, spin-polarised, light settings): 2.1 min on 4 vCPUs (AMD EPYC).", "PBEsol+U relaxation (32 atoms, 56 k-points, spin-polarised, 11 steps): 36 s on 16 vCPUs (AMD EPYC).", "PBEsol+U single point with band energies, 2 runs (32 atoms, 96 k-points, spin-polarised): 27 s (bands at 20 k-points) and 41 s (bands at 81 k-points) on 16 vCPUs (AMD EPYC).", "PBEsol+U DFPT permittivity and Born charges with their ground state (32 atoms, 72 k-points, 96-point k-mesh for the field's response in a reduced basis, spin-polarised): 10 min on 32 vCPUs (AMD EPYC).", "phonopy, phonon spectrum and thermal properties from given force constants (16 atoms): 8 s on 4 vCPUs (AMD EPYC).", "phonopy, phonon density of states from given force constants (16 atoms): 4 s on 4 vCPUs (AMD EPYC).", "phonopy, phonon dispersion from given force constants (16 atoms): 2 s on 4 vCPUs (AMD EPYC).", "Together these used 107 vCPU-hours."]}}